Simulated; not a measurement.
{"formula": "La2MgO2Se2", "space_group": "P-4m2", "property": "elastic stiffness", "method": {"name": "r²SCAN, from the stresses under strains of about 1% with the atoms relaxed, at 0 K", "program": "dft", "known_error": "In our tests of r²SCAN on semiconductors and insulators without moments, the bulk modulus was typically 6% from the measured one (167 crystals), and the shear modulus 4%, mostly too high (57)."}, "notes": ["The constants are the independent ones, in Voigt's notation, with x along a and y in the plane of a and b.", "The first three moduli are a polycrystal's, as Hill's means of Reuss's and Voigt's bounds, and they give the sound speeds and the Debye temperature. The hydrostatic bulk modulus is a single crystal's, in the limit of zero pressure. The minimum conductivity is Cahill's estimate of what vibrations alone would carry in the same solid fully disordered, at high temperature, and isn't the crystal's.", "An elastically stable crystal can still have unstable vibrations.", "The remaining notes are on the crystal's structure and ground state.", "The gap in r²SCAN is typically 20 to 30% too narrow, by our tests."], "values": {"bulk_modulus_GPa": 68.5, "shear_modulus_GPa": 37.6, "young_modulus_GPa": 95.3, "poisson_ratio": 0.27, "elastically_stable": true, "elastic_constants_GPa": {"C11": 147, "C12": 34.3, "C13": 42.1, "C33": 94.8, "C44": 31.6, "C66": 39.4}, "density_g_per_cm3": 5.34, "hydrostatic_bulk_modulus_GPa": 67.4, "bulk_modulus_bounds_GPa": [67.4, 69.6], "shear_modulus_bounds_GPa": [36.6, 38.6], "universal_anisotropy_index": 0.3, "bulk_over_shear_modulus": 1.82, "young_moduli_along_x_y_z_GPa": [127, 127, 75.3], "linear_compressibilities_along_x_y_z_per_TPa": [3.86, 3.86, 7.12], "longitudinal_sound_speed_km_per_s": 4.71, "transverse_sound_speed_km_per_s": 2.65, "mean_sound_speed_km_per_s": 2.95, "debye_temperature_K": 314, "minimum_lattice_thermal_conductivity_W_per_m_K": 0.71}, "structure": {"cell": {"a": 4.05, "c": 9.329}, "sites": [["La", "2g", 0, 0.5, 0.3676], ["Mg", "1a", 0, 0, 0], ["O", "1c", 0.5, 0.5, 0.5], ["O", "1d", 0, 0, 0.5], ["Se", "2g", 0, 0.5, 0.825]], "relaxed_in": "r²SCAN", "starting_structure": "a calculated one, made by putting other elements into a structure from the Materials Project or the Crystallography Open Database and relaxing it with the learned potential PET-OMat"}, "ground_state": {"method": "r²SCAN", "program": "dft", "energy_above_hull_meV_per_atom": 53, "magnetic_order": "none"}, "run_times": {"this_property": ["r²SCAN relaxation in a fixed cell for the elastic constants, 5 runs (7 atoms, 128 k-points): from 9 s (1 step) to 76 s (8 steps) on 4 vCPUs (AMD EPYC), summing to 3.2 min."]}}